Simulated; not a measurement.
{"formula": "Mn2Fe3Ge", "space_group": "I4_1/amd", "property": "orbital make-up of the electronic states", "method": {"name": "r²SCAN, with Löwdin's projections of the states", "program": "our DFT code", "known_error": "In our tests on 61 crystals, our DFT code and VASP agreed within 0.05 eV on a centre and 1 point on a share nine times in ten, but another choice of orbitals often changes a share by 10 to 60% of itself, and typically moves a centre by 0.1 eV, or by 0.3 for an early metal's d and 0.7 for a metal's p."}, "notes": ["Our DFT code projects the states on free atoms' orbitals, made orthogonal by Löwdin's method, and our own script averages over energy, so counts and shares are approximate.", "A shell's centre is the mean energy of the middle 80% of its filled states, over all its element's atoms, and its marks are the means around their 10% and 90% points. Its count includes its share of the bonds, so a formally empty shell has one too.", "Energies are from the Fermi level, and states are counted down to −12 eV, or −17 for Ge 4s and Ge 4p. A shell may have gaps between its marks, so its centre is a mean and needn't be a level. Weight in a distant band can pull a mark far out, and the centre too.", "Densities of states are of both spins, and are converged to about 5%, except beside narrow peaks and in dips. Those at the Fermi level are averaged over about 0.1 eV, so beside a steep edge they take in its tail.", "The rest of the states lies in shells that aren't named, such as most elements' outer s, or in no orbital, as between the atoms. Most metals' empty p shells aren't projected on, so their neighbours' counts and shares take in part of that weight.", "The remaining notes are on the crystal's structure and ground state.", "r²SCAN puts the magnetic metals Cr, Fe and Co too low in energy beside many of their compounds, so one that has been made can seem unstable, most of all where that element is among its competing phases.", "r²SCAN can give a metal moments that are too large, or that the real one lacks, and can choose the wrong order.", "r²SCAN's large moments on Mn made several metals' volumes over 5% too large in our tests."], "caution": "The crystal's structure or ground state is in some doubt; see the notes after the results.", "values": {"filled_shells": {"Mn 3d": {"electrons_per_atom": 5.7, "centre_eV": -2.78, "lower_mark_eV": -4.6, "upper_mark_eV": -1.0}, "Fe 3d": {"electrons_per_atom": 6.8, "centre_eV": -2.66, "lower_mark_eV": -4.7, "upper_mark_eV": -0.8}, "Ge 4s": {"electrons_per_atom": 1.5, "centre_eV": -9.9, "lower_mark_eV": -11.6, "upper_mark_eV": -3.8}, "Ge 4p": {"electrons_per_atom": 3.3, "centre_eV": -4.57, "lower_mark_eV": -6.8, "upper_mark_eV": -1.5}}, "states_at_the_fermi_level_per_eV_per_atom": 0.52, "mean_states_per_eV_per_atom_in_ranges_from_the_fermi_level": {"−1.5 to 0 eV": 0.86, "−0.3 to 0 eV": 0.54, "0 to 0.3 eV": 0.66, "0 to 1.5 eV": 0.78}, "shares_at_the_fermi_level_percent": {"Fe 3d": 54, "Mn 3d": 27, "Ge 4p": 8, "the rest": 11}, "states_at_the_fermi_level_per_eV_per_atom_of_its_element": {"Mn 3d": 0.41, "Fe 3d": 0.56, "Ge 4s": 0.008, "Ge 4p": 0.24}}, "structure": {"origin_choice": 2, "cell": {"a": 3.636, "c": 22.447}, "sites": [["Mn", "8e", 0, 0.25, 0.209], ["Fe", "4a", 0, 0.75, 0.125], ["Fe", "8e", 0, 0.25, 0.0432], ["Ge", "4b", 0, 0.25, 0.375]], "relaxed_in": "r²SCAN", "starting_structure": "a calculated one from the Alexandria database"}, "ground_state": {"method": "r²SCAN", "program": "our DFT code", "energy_above_hull_meV_per_atom": 85, "magnetic_order": "antiferromagnetic"}, "notes_on_the_results": {"notes": ["Within 1.5 eV of the Fermi level the density of states, per eV and atom and averaged over about 0.1 eV, is highest (1.36) at the lower end of that range. Within 1.5 eV of the Fermi level it is lowest (0.51) at +0.05 eV.", "The remaining notes are on the crystal's structure and ground state.", "The crystal's relaxation moved far from the starting structure."]}, "run_times": {"this_property": ["Our DFT code, r²SCAN single point with density of states (12 atoms, 10×10×10 k-mesh, 18×18×18 k-mesh for the density of states, spin-polarised): 3.2 min on 16 vCPUs (AMD EPYC)."]}}